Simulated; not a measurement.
{"formula": "SiC", "space_group": "F-43m", "property": "a dopant's or impurity's charge states, levels and formation energy", "of": {"defect": "Gd on C's site"}, "series": ["Guests on C's site in SiC (F-43m)", "Gd on C's site in different crystals"], "results": {"r²SCAN": {"method": {"name": "r²SCAN supercell at one k-point, searched from several starting structures in PBEsol, corrected for its size, and set against HSE06's band edges, with the energies of the states that are stable or nearly so from a larger supercell of 144 atoms, with the 4f electrons of Gd held in the core, as many as Gd³⁺ has", "program": "VASP 6.6.1 for the supercells and the alignment of the band edges, and our DFT code for the host's permittivities, gap in HSE06 and competing phases, with our own scripts for the search, the relaxations and the size correction", "known_error": "As it's run here, 23 levels of single acceptors were 0.20 eV from measured ones on average, or 48% of their mean depth, and mostly too deep. It gave no value for 1 more, which may be the harder ones. The tests of the method as it's run here weren't blind: the calculation, and our rules for which values count, were refined after results on those cases had been seen, though nothing was fitted to them. With earlier builds and no larger supercell, a blind test missed our pass mark on 15 acceptors, whose depths were 0.20 eV from measured ones on average (75% of the mean depth), and mostly too large. Any level at which the 4f shell of Gd gains or loses an electron is missing, and so is any charge that needs one. Formation energies were checked only for 8 interstitial 3d metals in Si, and were 0.43 eV (16%) from measured ones on average, and mostly too low.", "formation_energies": "They are VASP's, all raised by 0.01 eV, which is our DFT code's difference from it on single points at a charge of +2, each with its own elements. That is because VASP's PAW files here are lighter."}, "values": {"host_band_gap_in_HSE06_eV": 2.23, "stable_charges": [4, 3, 2, 1, 0], "transition_levels": [{"charges": "+4/+3", "above_valence_band_eV": 0.35, "below_conduction_band_eV": 1.88}, {"charges": "+3/+2", "above_valence_band_eV": 1.11, "below_conduction_band_eV": 1.12}, {"charges": "+2/+1", "above_valence_band_eV": 1.74, "below_conduction_band_eV": 0.49}, {"charges": "+1/0", "above_valence_band_eV": 1.9, "below_conduction_band_eV": 0.32}], "formation_energy_with_fermi_level_at_valence_band_top_eV": {"+5": 7.58, "+4": 6.66, "+3": 7.01, "+2": 8.12, "+1": 9.86, "0": 11.77}, "formation_energy_with_fermi_level_in_mid_gap_eV": 10.35, "growth_for_these_energies": {"favours_the_defect": "most", "chemical_potentials_from_elements_at_0_K_eV": {"Gd": -1.19, "C": 0.0}, "in_equilibrium_with": ["solid GdSi (structure by analogy)"]}, "unpaired_electrons_outside_4f_shells": {"+4": 1, "+3": 0, "+2": 1, "+1": null, "0": 1}}, "bader_charges": {"method": "Bader's partition of r²SCAN's density in our DFT code, on VASP's structures and spins, in units of e. They are usually much smaller than formal charges.", "by_the_cell's_charge": {"+4": {"guest": 1.52, "atom_that_it_replaces": -2.89, "nearest_neighbours": [{"element": "Si", "count": 6, "mean_charge": 2.54, "in_the_perfect_crystal": 2.89}, {"element": "C", "count": 4, "mean_charge": -2.86, "in_the_perfect_crystal": -2.89}]}, "+3": {"guest": 1.43, "atom_that_it_replaces": -2.89, "nearest_neighbours": [{"element": "Si", "count": 6, "mean_charge": 2.47, "in_the_perfect_crystal": 2.89}, {"element": "C", "count": 4, "mean_charge": -2.88, "in_the_perfect_crystal": -2.89}]}, "+2": {"guest": 1.34, "atom_that_it_replaces": -2.89, "nearest_neighbours": [{"element": "Si", "count": 6, "mean_charge": 2.4, "in_the_perfect_crystal": 2.89}, {"element": "C", "count": 4, "mean_charge": -2.88, "in_the_perfect_crystal": -2.89}]}, "+1": {"guest": 1.22, "atom_that_it_replaces": -2.89, "nearest_neighbours": [{"element": "Si", "count": 5, "mean_charge": 2.24, "in_the_perfect_crystal": 2.89}, {"element": "C", "count": 5, "mean_charge": -2.89, "in_the_perfect_crystal": -2.89}]}, "0": {"guest": 1.17, "atom_that_it_replaces": -2.89, "nearest_neighbours": [{"element": "Si", "count": 5, "mean_charge": 2.14, "in_the_perfect_crystal": 2.89}, {"element": "C", "count": 5, "mean_charge": -2.9, "in_the_perfect_crystal": -2.89}]}}}, "second_code": {"method": "Our DFT code repeated the stable states in r²SCAN as single points on VASP's structures and spins, with its own PAW files and its own energies of the elements. It then searched each for a lower electronic state, with the spin free and the atoms held. The structures, the band edges, any change in a larger supercell and any hydrogen-like estimate are taken from the first calculation, so those aren't checked.", "levels_above_valence_band": {"(+4/+3)": {"VASP_eV": 0.35, "dft_eV": 0.38, "difference_as_percent_of_the_gap": 1.1}, "(+3/+2)": {"VASP_eV": 1.11, "dft_eV": 1.13, "difference_as_percent_of_the_gap": 0.8}, "(+2/+1)": {"VASP_eV": 1.74, "dft_eV": 1.73, "difference_as_percent_of_the_gap": -0.5}, "(+1/0)": {"VASP_eV": 1.9, "dft_eV": 1.9, "difference_as_percent_of_the_gap": 0.1}}, "formation_energy_from_the_elements_in_mid_gap": {"VASP_eV": 9.15, "dft_eV": 9.16, "difference_as_percent": 0.1}, "search_by_charge": {"+4": "It found no state more than 0.05 eV lower.", "+3": "It found no state more than 0.05 eV lower.", "+2": "It found no state more than 0.05 eV lower.", "+1": "It found no state more than 0.05 eV lower.", "0": "It found no state more than 0.05 eV lower."}}, "g0w0": {"method": "Our DFT code ran G₀W₀ from r²SCAN, without spin–orbit coupling, on the host's own cell, with a k-mesh of 6×6×6, and on the defect's closed shells, with the supercell's 72 sites and one k-point. A closed shell's quasiparticle gives the level with the atoms held, and our own code corrects that for the cell's size, taking its charge as a point. VASP's energy of the relaxation that follows is added where an electron leaves, and subtracted where one arrives. A level that takes several electrons at once is the mean of its steps. These levels weren't converged in the cell's size or checked against measurements, and a d or f level can depend strongly on the functional from which G₀W₀ starts.", "host's_gap_eV": 2.59, "levels": {"(+4/+3)": {"r²SCAN's_level_as_percent_of_HSE06's_gap": 16, "G₀W₀'s_level_above_its_valence_band_eV": 0.24, "as_percent_of_its_gap": 9, "steps": [{"from_charge": 3, "to_charge": 4, "G₀W₀'s_level_with_the_atoms_held_eV": -0.27, "r²SCAN's_relaxation_energy_eV": 0.3, "change_in_a_larger_supercell_eV": 0.21}]}, "(+3/+2)": {"r²SCAN's_level_as_percent_of_HSE06's_gap": 50, "G₀W₀'s_level_above_its_valence_band_eV": 1.08, "as_percent_of_its_gap": 42, "steps": [{"from_charge": 3, "to_charge": 2, "G₀W₀'s_level_with_the_atoms_held_eV": 1.42, "r²SCAN's_relaxation_energy_eV": 0.36, "change_in_a_larger_supercell_eV": 0.02}]}, "(+2/+1)": {"r²SCAN's_level_as_percent_of_HSE06's_gap": 78, "doubt": "Our DFT code warned of this quasiparticle, or it mixes several of r²SCAN's orbitals.", "G₀W₀'s_level_above_its_valence_band_eV": 1.82, "as_percent_of_its_gap": 70, "steps": [{"from_charge": 1, "to_charge": 2, "G₀W₀'s_level_with_the_atoms_held_eV": 1.51, "r²SCAN's_relaxation_energy_eV": 0.34, "change_in_a_larger_supercell_eV": -0.03}]}}}}, "HSE06": {"method": {"name": "HSE06 supercell at one k-point, with the atoms relaxed from where r²SCAN left them after a search in PBEsol, and corrected for its size, with r²SCAN's changes of energy in a larger supercell of 144 atoms, with the 4f electrons of Gd held in the core, as many as Gd³⁺ has", "program": "Our DFT code, after the semilocal runs in VASP 6.6.1, with our own scripts for the search, the relaxations and the size correction", "known_error": "As it's run here, 22 levels of single acceptors were 0.12 eV from measured ones on average, or 29% of their mean depth. It gave no value for 2 more, which may be the harder ones. The tests of the method as it's run here weren't blind: the calculation, and our rules for which values count, were refined after results on those cases had been seen, though nothing was fitted to them. Any level at which the 4f shell of Gd gains or loses an electron is missing, and so is any charge that needs one."}, "values": {"host_band_gap_eV": 2.23, "stable_charges": [4, 3, 2, 1, 0], "transition_levels": [{"charges": "+4/+3", "above_valence_band_eV": 0.23, "below_conduction_band_eV": 2.0}, {"charges": "+3/+2", "above_valence_band_eV": 1.12, "below_conduction_band_eV": 1.11}, {"charges": "+2/+1", "above_valence_band_eV": 1.59, "below_conduction_band_eV": 0.64}, {"charges": "+1/0", "above_valence_band_eV": 1.82, "below_conduction_band_eV": 0.41, "doubt": "One of its states may have a widely spread carrier, so it is less sure"}]}}, "DD-RSH-CAM": {"method": {"name": "DD-RSH-CAM supercell at one k-point, with the atoms relaxed from where r²SCAN left them after a search in PBEsol, and corrected for its size, with r²SCAN's changes of energy in a larger supercell of 144 atoms, with the 4f electrons of Gd held in the core, as many as Gd³⁺ has", "program": "Our DFT code, after the semilocal runs in VASP 6.6.1, with our own scripts for the search, the relaxations and the size correction", "known_error": "As it's run here, 20 levels of single acceptors were 0.53 eV from measured ones on average, or 122% of their mean depth, and mostly too deep. We count that as a miss. It gave no value for 4 more, which may be the harder ones. The tests of the method as it's run here weren't blind: the calculation, and our rules for which values count, were refined after results on those cases had been seen, though nothing was fitted to them. Any level at which the 4f shell of Gd gains or loses an electron is missing, and so is any charge that needs one."}, "values": {"stable_charges": null, "transition_levels": null}}}, "agreement": "The functionals r²SCAN and HSE06 agree that this defect can turn positive (a donor level), and that it is stable at a charge of +4, +3, +2, +1 and 0. A level counts here however deep it is, and needn't dope the crystal. The defect has no settled list of charges in DD-RSH-CAM. Of the levels that can be compared, (+2/+1) differs most: r²SCAN and HSE06 put it 78% and 71% of the way up their gaps, and differ by 7% of the gap. Levels that aren't settled in DD-RSH-CAM are left out of this comparison, and may differ more. These results aren't independent: the hybrids start from r²SCAN's structures and spins, or from each other's, and try no other charge, and r²SCAN takes HSE06's band edges.", "formation_energy_from_the_elements_in_mid_gap": {"about": "The guest comes from its element at 0 K, and any atom that it replaces returns to its own, so no compound limits their chemical potentials. The Fermi level is in the middle of HSE06's gap, and each method has its own lowest charge there. The elements have r²SCAN's structures and magnetic orders in each method, but for weak moments and moves worth under 0.05 eV, and any change that r²SCAN found in a larger supercell is added in each. Unless it's noted otherwise, the r²SCAN and rev-vdW-DF2 values are VASP's, shifted by our DFT code's difference from it on single points in r²SCAN. The HSE06 value comes from the same code and supercells as its levels, with no dispersion forces. The rev-vdW-DF2 value comes from single points in VASP on r²SCAN's structures and spins, at each charge within 0.5 eV of the lowest in r²SCAN. HSE06's and rev-vdW-DF2's formation energies haven't been checked against measurements. The charge in mid-gap is +2 in r²SCAN, +3 in HSE06, +2 in rev-vdW-DF2. The 4f electrons of Gd are held in the core, in the metal too, which may move all these values alike by some tenths of an eV.", "r²SCAN": {"program": "VASP, shifted towards our DFT code", "charge": 2, "energy_eV": 9.16}, "HSE06": {"program": "our DFT code", "charge": 3, "energy_eV": 9.36, "by_charge_with_fermi_level_at_valence_band_top_eV": {"+4": 5.79, "+3": 6.02, "+2": 7.13, "+1": 8.73, "0": 10.55}}, "rev-vdW-DF2": {"program": "VASP, shifted towards our DFT code", "charge": 2, "energy_eV": 8.9}, "agreement": {"on_the_sign": "they agree", "spread_eV": 0.46, "spread_as_percent_of_the_mean_size": 5}}, "explaining_quantities": {"about": "These are for the first supercell, and the charges that came out stable, except those whose energy is only an estimate. Each functional relaxes from the last one's structure, and stops once it's predicted to gain under 8 meV more (16 in r²SCAN, after its first step), so distances may be a few hundredths of an Å off its own minimum, or still the last one's. One k-point can split bonds that should be equal, by as much as 6% for a soft centre in a narrow gap, and so a splitting of that size doesn't show a real distortion. A guest's move off its site may be false too. Orbitals are Kohn–Sham ones at the supercell's one k-point, which misses the band edges, and count from that functional's own valence-band top with no correction for the cell's charge, so they aren't transition levels. The nearest atoms needn't all be bonded.", "host_band_edges_on_r²SCAN's_structure_with_the_mean_potentials_aligned": {"r²SCAN": {"valence_band_top_eV": 0.0, "conduction_band_bottom_eV": 1.72}, "HSE06": {"valence_band_top_eV": -0.49, "conduction_band_bottom_eV": 1.74}}, "host_static_permittivity_in_r²SCAN_principal_values": [9.9, 9.9, 9.9], "r²SCAN": {"moments_and_shares": "within VASP's atomic spheres", "nearest_atoms_of_the_replaced_atom_Å": {"Si": [1.89, 1.89, 1.89, 1.89]}, "by_charge": {"+4": {"nearest_atoms_Å": {"Si": [2.5, 2.5, 2.79, 2.8, 2.85, 2.85], "C": [2.52, 2.52, 2.53, 2.53, 3.11, 3.12]}, "guest_off_its_site_Å": 0.98, "largest_move_of_a_host_atom_Å": 1.02, "the_cell's_moment_μB": 1, "moment_on_the_guest_μB": 0.13, "highest_filled_orbital": {"eV": 0.3, "percent_on_the_guest": 21}, "lowest_empty_orbital": {"eV": 0.85, "percent_on_the_guest": 25}}, "+3": {"nearest_atoms_Å": {"Si": [2.48, 2.49, 2.78, 2.78, 2.85, 2.85], "C": [2.52, 2.53, 2.53, 2.54]}, "guest_off_its_site_Å": 0.98, "largest_move_of_a_host_atom_Å": 1.01, "the_cell's_moment_μB": 0, "highest_filled_orbital": {"eV": 0.55, "percent_on_the_guest": 22}, "lowest_empty_orbital": {"eV": 1.71, "percent_on_the_guest": 38}}, "+2": {"nearest_atoms_Å": {"Si": [2.48, 2.49, 2.69, 2.73, 2.84, 2.9], "C": [2.52, 2.52, 2.59, 2.59]}, "guest_off_its_site_Å": 0.93, "largest_move_of_a_host_atom_Å": 0.99, "the_cell's_moment_μB": 1, "moment_on_the_guest_μB": 0.29, "highest_filled_orbital": {"eV": 1.27, "percent_on_the_guest": 40}, "lowest_empty_orbital": {"eV": 2.04, "percent_on_the_guest": 17}}, "+1": {"is_settled": false, "nearest_atoms_Å": {"C": [2.46, 2.47, 2.76, 2.77, 2.86], "Si": [2.5, 2.5, 2.57, 2.73, 2.8, 3.06]}, "guest_off_its_site_Å": 0.9, "largest_move_of_a_host_atom_Å": 0.98, "the_cell's_moment_μB": 0, "highest_filled_orbital": {"eV": 1.55, "percent_on_the_guest": 45}, "lowest_empty_orbital": {"eV": 2.02, "percent_on_the_guest": 21}}, "0": {"nearest_atoms_Å": {"C": [2.45, 2.46, 2.79, 2.79, 2.83], "Si": [2.5, 2.5, 2.54, 2.71, 2.8]}, "guest_off_its_site_Å": 0.89, "largest_move_of_a_host_atom_Å": 0.95, "the_cell's_moment_μB": 1, "moment_on_the_guest_μB": 0.09, "highest_filled_orbital": {"eV": 1.88, "percent_on_the_guest": 19}, "lowest_empty_orbital": {"eV": 2.31, "percent_on_the_guest": 26}}}}, "HSE06": {"moments_and_shares": "Hirshfeld's and Voronoi's, in our DFT code", "nearest_atoms_of_the_replaced_atom_Å": {"Si": [1.89, 1.89, 1.89, 1.89]}, "by_charge": {"+4": {"nearest_atoms_Å": {"Si": [2.49, 2.5, 2.79, 2.8, 2.84, 2.85], "C": [2.52, 2.52, 2.52, 2.53, 3.1, 3.1]}, "guest_off_its_site_Å": 0.98, "largest_move_of_a_host_atom_Å": 1.02, "the_cell's_moment_μB": 1, "moment_on_the_guest_μB": 0.12, "highest_filled_orbital": {"eV": 0.61, "percent_on_the_guest": 9}, "lowest_empty_orbital": {"eV": 1.4, "percent_on_the_guest": 9}}, "+3": {"nearest_atoms_Å": {"Si": [2.47, 2.48, 2.79, 2.8, 2.84, 2.84], "C": [2.52, 2.52, 2.53, 2.53]}, "guest_off_its_site_Å": 0.99, "largest_move_of_a_host_atom_Å": 1.0, "the_cell's_moment_μB": 0, "highest_filled_orbital": {"eV": 0.85, "percent_on_the_guest": 9}, "lowest_empty_orbital": {"eV": 2.44, "percent_on_the_guest": 18}}, "+2": {"nearest_atoms_Å": {"Si": [2.48, 2.48, 2.66, 2.72, 2.84, 2.92], "C": [2.51, 2.52, 2.6, 2.61, 3.07]}, "guest_off_its_site_Å": 0.92, "largest_move_of_a_host_atom_Å": 0.98, "the_cell's_moment_μB": 1, "moment_on_the_guest_μB": 0.26, "highest_filled_orbital": {"eV": 1.37, "percent_on_the_guest": 20}, "lowest_empty_orbital": {"eV": 2.62, "percent_on_the_guest": 13}}, "+1": {"nearest_atoms_Å": {"C": [2.46, 2.47, 2.78, 2.78, 2.83], "Si": [2.5, 2.5, 2.55, 2.72, 2.8]}, "guest_off_its_site_Å": 0.9, "largest_move_of_a_host_atom_Å": 0.97, "the_cell's_moment_μB": 0, "highest_filled_orbital": {"eV": 1.65, "percent_on_the_guest": 21}, "lowest_empty_orbital": {"eV": 2.64, "percent_on_the_guest": 7}}, "0": {"nearest_atoms_Å": {"C": [2.46, 2.47, 2.81, 2.81, 2.83], "Si": [2.5, 2.51, 2.53, 2.71, 2.8]}, "guest_off_its_site_Å": 0.88, "largest_move_of_a_host_atom_Å": 0.96, "the_cell's_moment_μB": 1, "moment_on_the_guest_μB": 0.06, "highest_filled_orbital": {"eV": 2.05, "percent_on_the_guest": 6}, "lowest_empty_orbital": {"eV": 2.83, "percent_on_the_guest": 8}}}}, "DD-RSH-CAM": {"moments_and_shares": "Hirshfeld's and Voronoi's, in our DFT code", "nearest_atoms_of_the_replaced_atom_Å": {"Si": [1.89, 1.89, 1.89, 1.89]}, "by_charge": {"+4": {"is_settled": false, "nearest_atoms_Å": {"Si": [2.5, 2.5, 2.79, 2.8, 2.85, 2.86], "C": [2.52, 2.53, 2.53, 2.54, 3.1, 3.1]}, "guest_off_its_site_Å": 0.98, "largest_move_of_a_host_atom_Å": 1.02, "the_cell's_moment_μB": 1, "moment_on_the_guest_μB": 0.11, "highest_filled_orbital": {"eV": 0.59, "percent_on_the_guest": 9}, "lowest_empty_orbital": {"eV": 1.66, "percent_on_the_guest": 9}}, "+3": {"is_settled": false, "nearest_atoms_Å": {"Si": [2.48, 2.49, 2.79, 2.8, 2.84, 2.84], "C": [2.52, 2.53, 2.53, 2.53]}, "guest_off_its_site_Å": 0.99, "largest_move_of_a_host_atom_Å": 1.01, "the_cell's_moment_μB": 0, "highest_filled_orbital": {"eV": 0.82, "percent_on_the_guest": 9}, "lowest_empty_orbital": {"eV": 2.71, "percent_on_the_guest": 17}}, "+2": {"is_settled": false, "nearest_atoms_Å": {"Si": [2.48, 2.49, 2.66, 2.73, 2.84, 2.92], "C": [2.51, 2.52, 2.61, 2.61, 3.07]}, "guest_off_its_site_Å": 0.92, "largest_move_of_a_host_atom_Å": 0.99, "the_cell's_moment_μB": 1, "moment_on_the_guest_μB": 0.26, "highest_filled_orbital": {"eV": 1.38, "percent_on_the_guest": 20}, "lowest_empty_orbital": {"eV": 2.89, "percent_on_the_guest": 15}}, "+1": {"is_settled": false, "nearest_atoms_Å": {"C": [2.47, 2.47, 2.78, 2.79, 2.83], "Si": [2.5, 2.51, 2.55, 2.72, 2.8]}, "guest_off_its_site_Å": 0.89, "largest_move_of_a_host_atom_Å": 0.97, "the_cell's_moment_μB": 0, "highest_filled_orbital": {"eV": 1.65, "percent_on_the_guest": 21}, "lowest_empty_orbital": {"eV": 2.93, "percent_on_the_guest": 8}}, "0": {"is_settled": false, "nearest_atoms_Å": {"C": [2.47, 2.48, 2.81, 2.81, 2.83], "Si": [2.51, 2.51, 2.54, 2.73, 2.8]}, "guest_off_its_site_Å": 0.88, "largest_move_of_a_host_atom_Å": 0.96, "the_cell's_moment_μB": 1, "moment_on_the_guest_μB": 0.07, "highest_filled_orbital": {"eV": 2.06, "percent_on_the_guest": 6}, "lowest_empty_orbital": {"eV": 3.11, "percent_on_the_guest": 8}}}}}, "structure": {"host": {"relaxed_in": "r²SCAN", "relaxed_by": "our DFT code", "cell": {"a": 4.357}, "sites": [["Si", "4a", 0, 0, 0], ["C", "4c", 0.25, 0.25, 0.25]], "starting_structure": "a measured one from the Crystallography Open Database"}, "defect_in_r²SCAN": {"supercell_vectors_Å": [[0.0, -4.357, 8.713], [8.713, 0.0, 4.357], [-4.357, 8.713, 0.0]], "the_16_nearest_atoms_from_the_guest_by_charge_Å": {"+4": [["Si", 0.62, -1.7, 1.72], ["Si", 0.62, 1.7, -1.73], ["C", 1.25, -0.01, 2.19], ["C", 1.25, 2.19, -0.04], ["C", 1.24, 0.0, -2.2], ["C", 1.25, -2.2, 0.03], ["Si", -2.3, 1.12, 1.1], ["Si", -2.31, -1.12, -1.12], ["Si", 2.39, 1.1, 1.08], ["Si", 2.39, -1.11, -1.1], ["C", -0.97, 2.1, 2.08], ["C", -0.98, -2.1, -2.08], ["C", -1.02, -2.24, 2.24], ["C", -1.02, 2.24, -2.24], ["C", 3.4, 0.0, -0.01], ["Si", 0.11, 1.09, 3.25]], "+3": [["Si", 0.62, -1.68, 1.72], ["Si", 0.6, 1.69, -1.73], ["C", 1.26, 0.02, 2.18], ["C", 1.26, -2.19, 0.03], ["C", 1.25, 0.0, -2.2], ["C", 1.25, 2.2, -0.05], ["Si", -2.29, 1.13, 1.09], ["Si", -2.3, -1.1, -1.12], ["Si", 2.39, -1.1, -1.1], ["Si", 2.39, 1.12, 1.08], ["C", -0.99, -2.1, -2.09], ["C", -0.97, 2.12, 2.08], ["C", -1.03, -2.23, 2.24], ["C", -1.03, 2.26, -2.26], ["C", 3.4, 0.01, -0.02], ["Si", 0.1, -3.26, -1.06]], "+2": [["Si", 0.65, -1.72, 1.66], ["Si", 0.65, 1.62, -1.78], ["C", 1.31, -0.04, 2.15], ["C", 1.3, 2.16, -0.09], ["C", 1.29, -2.25, -0.03], ["C", 1.28, -0.07, -2.25], ["Si", -2.21, 1.09, 1.07], ["Si", -2.17, -1.17, -1.18], ["Si", 2.43, 1.06, 1.03], ["Si", 2.41, -1.15, -1.15], ["C", -0.92, 2.11, 2.08], ["C", -0.94, -2.22, -2.21], ["C", -0.99, -2.29, 2.2], ["C", -0.99, 2.2, -2.3], ["Si", 0.16, 1.07, 3.2], ["Si", 0.16, 3.22, 1.01]], "+1, not settled": [["C", 2.02, -0.24, 1.4], ["C", -0.21, 2.03, 1.39], ["Si", 1.42, -1.91, 0.74], ["Si", -1.89, 1.47, 0.73], ["Si", 0.93, 0.96, -2.19], ["Si", -1.36, -1.32, -1.97], ["C", -0.26, -2.39, 1.36], ["C", -2.41, -0.19, 1.35], ["Si", 0.89, 0.89, 2.5], ["C", 1.94, 1.93, -0.85], ["Si", -1.32, -1.27, 2.46], ["Si", 3.07, 0.86, 0.24], ["Si", 0.88, 3.07, 0.24], ["C", 2.01, -2.44, -0.9], ["C", -2.47, 2.04, -0.9], ["C", -0.22, -0.18, 3.51]], "0": [["C", -0.23, 1.99, 1.41], ["C", 2.0, -0.24, 1.42], ["Si", -1.91, 1.43, 0.75], ["Si", 1.42, -1.91, 0.75], ["Si", 0.92, 0.92, -2.17], ["Si", -1.37, -1.33, -1.93], ["C", -2.42, -0.25, 1.37], ["C", -0.26, -2.42, 1.38], ["Si", 0.87, 0.88, 2.51], ["C", 1.92, 1.9, -0.83], ["Si", -1.32, -1.31, 2.47], ["Si", 0.86, 3.03, 0.26], ["Si", 3.06, 0.84, 0.26], ["C", 2.0, -2.47, -0.89], ["C", -2.47, 2.01, -0.89], ["C", -0.23, -0.21, 3.53]]}}}, "notes": {"on all the methods": ["Charges from +5 to −1 were calculated, in a supercell of 72 atoms whose images lie 9.7 Å apart. There, at one mean-value k-point, away from Γ, VASP relaxed 98 defect structures with PBEsol, and then, with r²SCAN, the best at each charge that the defect held. A relaxation stops, often at its first step in the second functional, once it is predicted to gain under 4 meV more in the first or 8 meV in the second (16 after its first step), and that gain is counted. One that runs out of steps may have up to 50 meV left. The size correction (after Kumagai and Oba) uses a static permittivity of 9.9. Of the structures in PBEsol, 60 began from random distortions, at charges of +4, +3, +2, +1 and 0. Where PBEsol left other forms near the best there, the lowest few were relaxed in r²SCAN too. Last, eight in PBEsol began from the best structure of a nearby charge, which led to a lower state at a charge of −1. That stage, with its finds carried to nearby charges, lowered the first supercell's own state by 0.09 eV at −1. Since the first supercell's size can decide between close structures, one more of them, at a charge of +2, was relaxed in r²SCAN in a larger one too. No clearly lower state came of that.", "Every value leaves out spin–orbit coupling, which in r²SCAN hardly changes the host's gap.", "The host was relaxed with its symmetry kept. On a coarser k-mesh that both codes took, VASP's gap with the supercell's PAW files differs from our DFT code's in HSE06 by +0.004 eV (+0.2%), and in DD-RSH-CAM by +0.025 eV (+1.0%).", "DD-RSH-CAM's share of exact exchange comes from the electronic permittivity in r²SCAN, and wasn't made self-consistent. Fitted to the screening in the random-phase approximation on r²SCAN's bands, its inverse range is 1.45 Å⁻¹.", "The search can still miss a lower structure. In 91 settled defects of a random sample, twelve further random starting structures at each charge that they held lowered the least energy at some Fermi level by over 0.1 eV in 11, in r²SCAN's first supercell. The median of those falls was 0.4 eV (17% of the gap), and the largest 1.9 eV. Counting unstable charges too, 27 of 424 states fell by over 0.1 eV. This record's values include no such further random structures.", "At a charge of −1, the search's last stage replaced its earlier state, for a gain of under 0.5 eV. That earlier state could still be the lower in a larger supercell or a hybrid.", "To scale any error here, 0.1 eV is 4.5% of this crystal's gap in HSE06. The tests and other runs of ours that the methods' notes cite mostly used earlier builds of the programs."], "on r²SCAN": ["Aligned by the mean electrostatic potential, HSE06's valence-band top lies 0.49 eV below r²SCAN's, and its conduction-band bottom 0.01 eV above r²SCAN's, whose gap is 1.72 eV with the supercell's settings. Unless it is said below, a deep level stays put while those edges move, so its depth changes by that edge's shift.", "With r²SCAN, VASP also relaxed the states that are stable or nearly so in a larger supercell, of 144 atoms whose images lie 12.7 Å apart, and corrected them likewise. That changed their energies by +0.28 eV at +4, +0.49 eV at +3, +0.52 eV at +2, +0.49 eV at +1 and +0.11 eV at 0. The results include those changes, while the structures are the first cell's. Any other charge takes the change of the nearest one that was repeated. Counting from the valence-band top, the first cell alone gave (+4/+3) at 0.14 eV; (+3/+2) at 1.09 eV; (+2/+1) at 1.76 eV; (+1/0) not settled. A still larger cell might move (+4/+3), (+1/0) and the formation energy by up to as much again, either way.", "At a charge of 0 the electron has a wide orbital made of the band's own states, so that electron's energy is counted from the conduction-band bottom, and moves with it from r²SCAN to HSE06.", "At a charge of 0, with one unpaired electron and 58% of the atoms' spin on two Si and one Gd, it has 5 C at 2.45 to 2.83 Å and 5 Si at 2.50 to 2.80 Å, where C had 4 Si at 1.89 Å, and lies 0.9 Å off the site, and 2 Si atoms have moved 1.0 Å away from the defect's site. At a charge of +1, it has 5 C at 2.46 to 2.86 Å and 5 Si at 2.50 to 2.80 Å, where C had 4 Si at 1.89 Å, and lies 0.9 Å off the site, and 2 Si atoms have moved 1.0 Å away from the defect's site. At a charge of +2, with one unpaired electron and 42% of the atoms' spin on one Gd, it has 6 Si at 2.48 to 2.90 Å and 4 C at 2.52 to 2.59 Å, where C had 4 Si at 1.89 Å, and lies 0.9 Å off the site, and 2 Si atoms have moved 1.0 Å away from the defect's site. At a charge of +3, it has 6 Si at 2.48 to 2.85 Å and 4 C at 2.53 Å, where C had 4 Si at 1.89 Å, and lies 1.0 Å off the site, and 2 Si atoms have moved 1.0 Å away from the defect's site. At a charge of +4, with one unpaired electron and 64% of the atoms' spin on one Gd and two Si, it has 6 Si at 2.50 to 2.85 Å and 4 C at 2.52 Å, where C had 4 Si at 1.89 Å, and lies 1.0 Å off the site, and 2 Si atoms have moved 1.0 Å away from the defect's site.", "The spin isn't settled, since in the first supercell, with two unpaired electrons the charge of +1 lies only about 0.14 eV higher than with none. The 4f electrons of Gd are held in the core, so any band edge, level or trapping that they would bring is left out. No sure result came of the search for a distortion that traps an electron at a charge of +1, so a lower state at a charge of 0 may have been missed.", "With the Fermi level at the valence-band top, the formation energy is 14.60 eV at a charge of −1. By these runs that charge is never stable, and in a larger cell the defect may not keep it.", "The supercell's shape and volume were held, and the strain around this Gd reaches its images, so the formation energies may be too high or too low.", "At a charge of +5, where it isn't stable, the last carriers may be the band's own, which only so small a cell holds near the defect. The size correction reaches 5.5 eV in the first supercell, so the energy at a charge of +5, +4 and +3 is less sure. The level (+4/+3) lies inside r²SCAN's own valence band, and would leave the gap if it moved with that edge to HSE06's. The charge +1 is stable by only 0.08 eV, which is within this method's error, so it may not be stable at all.", "The chemical potentials rest on energies at 0 K in r²SCAN, by our DFT code, of the elements, the host and any competing phases, each relaxed within its symmetry and searched for lower magnetic states in small cells. Those phases were picked from lists of known and predicted crystals by earlier calculations and learned potentials' estimates, so one may have been missed. Unmeasured cells that seem to be only the host with a little of the guest weren't counted.", "The formation energy depends only on the difference between the two chemical potentials, and other pairs may give the same.", "In our DFT code's runs too the 4f electrons of Gd were held in the core, which can put a potential that is counted from the metal some tenths of an eV off.", "Only the nearest neighbours are listed, so longer bonds may be left out."], "on HSE06": ["Our DFT code then relaxed the perfect cell and eight of the defect's structures in HSE06, on the same lattice. The perfect cell's atoms hardly moved. The valence-band top is the perfect cell's highest level, moved by HSE06's step from its k-point to the true top, and the gap of 2.2 eV is HSE06's by our DFT code.", "A carrier is widely spread in the hybrid. Such an electron's level is less sure.", "At each structure's end our DFT code searched for a lower electronic state, with the net spin free. The atoms were held in that search, so it can miss a state that is lower only once they have moved. For the states that count it found none more than 0.03 eV lower.", "With r²SCAN, VASP also relaxed the states that are stable or nearly so in a larger supercell, of 144 atoms whose images lie 12.7 Å apart, and corrected them likewise. That changed their energies by +0.28 eV at +4, +0.49 eV at +3, +0.52 eV at +2, +0.49 eV at +1 and +0.11 eV at 0. HSE06 wasn't run in that cell, and its energies at those charges are given the same changes. A still larger cell might move a level by up to as much again, either way. Any other charge takes the change of the nearest one that was repeated.", "As the Fermi level rises through the gap, the defect's charge goes from +4 to +3, then +2, then +1, then 0. (+4/+3) lies 0.23 eV above the valence-band top and 2.00 eV below the conduction-band bottom. (+3/+2) lies 1.12 eV above the valence-band top and 1.11 eV below the conduction-band bottom. (+2/+1) lies 1.59 eV above the valence-band top and 0.64 eV below the conduction-band bottom. (+1/0) lies 1.82 eV above the valence-band top and 0.41 eV below the conduction-band bottom. No negative state was found to be stable in the gap (though the crossing (0/−1) lies only 0.49 eV inside the conduction band).", "Counting from the valence-band top, the study from r²SCAN's energies, in the same gap, has (+4/+3) at 0.35 eV; (+3/+2) at 1.11 eV; (+2/+1) at 1.74 eV; (+1/0) at 1.90 eV.", "At a charge of 0, with one unpaired electron and 36% of the atoms' spin on two Si and one Gd, it has 5 C at 2.46 to 2.83 Å and 5 Si at 2.50 to 2.80 Å, where C had 4 Si at 1.89 Å, and lies 0.9 Å off the site, and 2 Si atoms have moved 1.0 Å away from the defect's site. At a charge of +1, it has 5 C at 2.46 to 2.83 Å and 5 Si at 2.50 to 2.80 Å, where C had 4 Si at 1.89 Å, and lies 0.9 Å off the site, and 2 Si atoms have moved 0.9 to 1.0 Å away from the defect's site. At a charge of +2, with one unpaired electron and 60% of the atoms' spin on one Gd and two Si, it has 6 Si at 2.48 to 2.92 Å and 4 C at 2.51 to 2.61 Å, where C had 4 Si at 1.89 Å, and lies 0.9 Å off the site, and 2 Si atoms have moved 1.0 Å away from the defect's site. At a charge of +3, it has 6 Si at 2.47 to 2.84 Å and 4 C at 2.52 Å, where C had 4 Si at 1.89 Å, and lies 1.0 Å off the site, and 2 Si atoms have moved 1.0 Å away from the defect's site. At a charge of +4, with one unpaired electron and 40% of the atoms' spin on two Si and one Gd, it has 6 Si at 2.49 to 2.85 Å and 4 C at 2.52 Å, where C had 4 Si at 1.89 Å, and lies 1.0 Å off the site, and 2 Si atoms have moved 1.0 Å away from the defect's site.", "The defect's own relaxation in HSE06 gained 0.03 eV at +5, 0.01 eV at +4, 0.03 eV at +3, 0.02 eV at +2, 0.02 eV at +1, 0.01 eV at 0 and 0.01 eV at −1. At a charge of 0 a carrier has a wide orbital, which in so small a cell gains up to 0.18 eV too much by exchange with itself, so it may be bound that much less.", "The 4f electrons of Gd are held in the core, so any band edge, level or trapping that they would bring is left out. That near the valence-band top, and at so high a charge, (+4/+3) may not lie in the gap at all, given the error of the correction for the cell's size. No sure result came of the search for a distortion that traps an electron at a charge of +1, so a lower state at a charge of 0 may have been missed.", "The charge +1 is stable by only 0.11 eV, which is within this method's error, so it may not be stable at all.", "Only the nearest neighbours are listed, so longer bonds may be left out."], "on DD-RSH-CAM": ["Our DFT code then relaxed the perfect cell and eight of the defect's structures in DD-RSH-CAM, on the same lattice. The perfect cell's atoms hardly moved. The valence-band top is the perfect cell's highest level, moved by DD-RSH-CAM's step from its k-point to the true top, and the gap of 2.4 eV is DD-RSH-CAM's by our DFT code. DD-RSH-CAM's share of exact exchange falls from 100% at short range to 15% at long range, which is the inverse of the crystal's electronic permittivity, and is half way between at 0.3 Å.", "At each structure's end our DFT code searched for a lower electronic state, with the net spin free. The atoms were held in that search, so it can miss a state that is lower only once they have moved. For the states that count it found none more than 0.03 eV lower.", "With r²SCAN, VASP also relaxed the states that are stable or nearly so in a larger supercell, of 144 atoms whose images lie 12.7 Å apart, and corrected them likewise. That changed their energies by +0.28 eV at +4, +0.49 eV at +3, +0.52 eV at +2, +0.49 eV at +1 and +0.11 eV at 0. DD-RSH-CAM wasn't run in that cell, and its energies at those charges are given the same changes. A still larger cell might move a level by up to as much again, either way. Any other charge takes the change of the nearest one that was repeated.", "Its levels in DD-RSH-CAM aren't settled, since at a charge of 0 a carrier has a wide orbital, which in so small a cell gains up to 0.3 eV too much by exchange with itself.", "Counting from the valence-band top, the study from r²SCAN's energies, in HSE06's gap of 2.2 eV, has (+4/+3) at 0.35 eV; (+3/+2) at 1.11 eV; (+2/+1) at 1.74 eV; (+1/0) at 1.90 eV. That puts (+4/+3) 1.87 eV, (+3/+2) 1.12 eV, (+2/+1) 0.49 eV and (+1/0) 0.33 eV below HSE06's conduction-band bottom.", "These further numbers aren't settled. By DD-RSH-CAM's own states, at +5, +4, +3, +2, +1, 0 and −1, (+4/+3) lies 0.35 eV above the valence-band top, (+3/+2) lies 1.18 eV below the conduction-band bottom, (+2/+1) lies 0.73 eV below the conduction-band bottom and (+1/0) lies 0.48 eV below the conduction-band bottom. The energy of so spread an electron depends on the cell. At its one k-point, the perfect crystal's lowest empty level lies 0.74 eV above the conduction-band bottom, and the electron gains up to 0.31 eV by exchange with itself."]}, "run_times": ["HSE06 single point, with a search for lower states, in our DFT code (72 atoms): 15 s on one H200.", "HSE06 relaxation, with a search for lower states, in our DFT code, 8 runs (72 atoms): 9 to 43 s each on one H200.", "HSE06 band edges of the host in our DFT code (2 atoms): 7 s on 16 vCPUs (Intel Xeon).", "HSE06 relaxation, with a search for lower states, in our DFT code (72 atoms): 278 s on 8 vCPUs (AMD EPYC).", "DD-RSH-CAM single point, with a search for lower states, in our DFT code (72 atoms): 21 s on one H200.", "DD-RSH-CAM relaxation, with a search for lower states, in our DFT code, 8 runs (72 atoms): 10 to 43 s each on one H200.", "DD-RSH-CAM band edges of the host in our DFT code (2 atoms): 14 s on 16 vCPUs (Intel Xeon).", "DD-RSH-CAM relaxation, with a search for lower states, in our DFT code (72 atoms): 195 s on 8 vCPUs (AMD EPYC).", "HSE06 single point of a reference in our DFT code, 2 runs (2 to 4 atoms): 19 to 24 s each on 8 vCPUs (AMD EPYC).", "r²SCAN single point, with a search for lower states, in our DFT code, 6 runs (72 atoms): 25 to 94 s each on 8 vCPUs (AMD EPYC, Intel Xeon).", "r²SCAN single point of a reference in our DFT code, 2 runs (2 to 4 atoms): 4 s each on 8 vCPUs (AMD EPYC).", "G₀W₀ of the host in our DFT code (2 atoms): 9 s on 16 vCPUs (Intel Xeon).", "G₀W₀ of a doped supercell in our DFT code, 2 runs (72 atoms): 51 to 53 s each on 16 vCPUs (AMD EPYC)."]}